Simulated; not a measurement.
{"series": "The resistivity of foreign atoms on the Ni site of NiSi2", "what_changes": "the foreign element", "about": "These values are gathered from the members' own records, and the series may have further members that aren't given here. A pair of members is compared in the methods that have both. The methods disagree on it if two put it in opposite orders, each by more than any stated margin, and it's otherwise too close to tell if one is within that margin. Signs are counted likewise. A percentage is null where the mean size is within the margin. Agreement between methods doesn't show that they're right.", "quantities": [{"quantity": "the added resistivity in the dilute limit, in µΩ·cm per at.%, as a mean over directions", "methods_and_checks": ["The cold residual resistivity of a lone relaxed defect, by plane-wave PAW DFT, with no spin–orbit coupling. This method passed its lab check on elemental metals. The main method differed from the measured residual resistivities of 67 solutes and vacancies, in 12 elemental metals, by 30% on average, where our limit for passing is 35%. The 6 vacancies were off by a factor of 1.6 on average (5 too high), and the 12 solutes in cobalt by a factor of 1.6 on average (11 too low). The worst was a magnetic solute, too low by a factor of 4.9 in r²SCAN, but within a quarter in three other functionals. The main method differed from 6 less certain values, among them Ru's only two, by a factor of 2.3 on average. We found no measurement for Rh, Ir or a compound."], "members": [{"member": "H bound to a vacancy on the Ni site", "note": "By our own energies silicon separates from this compound before it reaches its exact composition. Even beside silicon, Ni would occupy more than 2% of the Si sites at 400 °C in r²SCAN and RPBE, though not in PBEsol, so the real crystal may never be dilute in its defects.", "r²SCAN": 21.2, "PBEsol": 17.7, "RPBE": 15.7, "LAK": 22.8}, {"member": "B", "note": "By our own energies silicon separates from this compound before it reaches its exact composition. Even beside silicon, Ni would occupy more than 2% of the Si sites at 400 °C in r²SCAN and RPBE, though not in PBEsol, so the real crystal may never be dilute in its defects.", "r²SCAN": 23.0, "PBEsol": 20.6, "RPBE": 18.0, "LAK": 23.7}, {"member": "C bound to a vacancy on the Ni site", "note": "By our own energies silicon separates from this compound before it reaches its exact composition. Even beside silicon, Ni would occupy more than 2% of the Si sites at 400 °C in r²SCAN and RPBE, though not in PBEsol, so the real crystal may never be dilute in its defects.", "r²SCAN": 42.7, "PBEsol": 37.7, "RPBE": 35.1, "LAK": 45.4}, {"member": "N bound to a vacancy on the Ni site", "note": "By our own energies silicon separates from this compound before it reaches its exact composition. Even beside silicon, Ni would occupy more than 2% of the Si sites at 400 °C in r²SCAN and RPBE, though not in PBEsol, so the real crystal may never be dilute in its defects.", "r²SCAN": 37.3, "PBEsol": 32.6, "RPBE": 29.9, "LAK": 39.4}, {"member": "O bound to a vacancy on the Ni site", "note": "By our own energies silicon separates from this compound before it reaches its exact composition. Even beside silicon, Ni would occupy more than 2% of the Si sites at 400 °C in r²SCAN and RPBE, though not in PBEsol, so the real crystal may never be dilute in its defects.", "r²SCAN": 35.2, "PBEsol": 30.4, "RPBE": 27.7, "LAK": 37.4}, {"member": "F bound to a vacancy on the Ni site", "note": "By our own energies silicon separates from this compound before it reaches its exact composition. Even beside silicon, Ni would occupy more than 2% of the Si sites at 400 °C in r²SCAN and RPBE, though not in PBEsol, so the real crystal may never be dilute in its defects.", "r²SCAN": 34.1, "PBEsol": 29.4, "RPBE": 26.7, "LAK": 36.3}, {"member": "Al", "note": "By our own energies silicon separates from this compound before it reaches its exact composition. Even beside silicon, Ni would occupy more than 2% of the Si sites at 400 °C in r²SCAN and RPBE, though not in PBEsol, so the real crystal may never be dilute in its defects. In r²SCAN it's only metastable, since the same atoms are 0.67 eV lower as a pair: Al on one of Si's sites, near Si on the Ni site.", "r²SCAN": 9.73, "PBEsol": 8.85, "RPBE": 8.61, "LAK": 10.3}, {"member": "P", "note": "By our own energies silicon separates from this compound before it reaches its exact composition. Even beside silicon, Ni would occupy more than 2% of the Si sites at 400 °C in r²SCAN and RPBE, though not in PBEsol, so the real crystal may never be dilute in its defects. In r²SCAN it's only metastable, since the same atoms are 0.16 eV lower as a pair: P on one of Si's sites, near Si on the Ni site.", "r²SCAN": 27.9, "PBEsol": 26.4, "RPBE": 24.3, "LAK": 28.1}, {"member": "Cl bound to a vacancy on the Ni site", "note": "By our own energies silicon separates from this compound before it reaches its exact composition. Even beside silicon, Ni would occupy more than 2% of the Si sites at 400 °C in r²SCAN and RPBE, though not in PBEsol, so the real crystal may never be dilute in its defects. In r²SCAN it's only metastable, since the same atoms are 0.67 eV lower as a pair: Cl at a vacancy of Si, near Si on the Ni site.", "r²SCAN": 42.1, "PBEsol": 36.4, "RPBE": 33.6, "LAK": 44.6}, {"member": "Ti", "note": "By our own energies silicon separates from this compound before it reaches its exact composition. Even beside silicon, Ni would occupy more than 2% of the Si sites at 400 °C in r²SCAN and RPBE, though not in PBEsol, so the real crystal may never be dilute in its defects. In r²SCAN it's only metastable, since the same atoms are 0.18 eV lower as a pair: Ti in a hole 2.6 Å from a vacancy on the Ni site.", "r²SCAN": 27.8, "PBEsol": 30.0, "RPBE": 23.6, "LAK": 23.9}, {"member": "Co", "note": "By our own energies silicon separates from this compound before it reaches its exact composition. Even beside silicon, Ni would occupy more than 2% of the Si sites at 400 °C in r²SCAN and RPBE, though not in PBEsol, so the real crystal may never be dilute in its defects.", "r²SCAN": 1.23, "PBEsol": 1.11, "RPBE": 1.08, "LAK": 1.28}, {"member": "Cu", "note": "By our own energies silicon separates from this compound before it reaches its exact composition. Even beside silicon, Ni would occupy more than 2% of the Si sites at 400 °C in r²SCAN and RPBE, though not in PBEsol, so the real crystal may never be dilute in its defects.", "r²SCAN": 1.31, "PBEsol": 1.13, "RPBE": 1.04, "LAK": 1.39}, {"member": "Ge", "note": "By our own energies silicon separates from this compound before it reaches its exact composition. Even beside silicon, Ni would occupy more than 2% of the Si sites at 400 °C in r²SCAN and RPBE, though not in PBEsol, so the real crystal may never be dilute in its defects. In r²SCAN it's only metastable, since the same atoms are 0.70 eV lower as a pair: Ge on one of Si's sites, near Si on the Ni site.", "r²SCAN": 14.4, "PBEsol": 13.1, "RPBE": 12.3, "LAK": 15.0}, {"member": "W", "note": "By our own energies silicon separates from this compound before it reaches its exact composition. Even beside silicon, Ni would occupy more than 2% of the Si sites at 400 °C in r²SCAN and RPBE, though not in PBEsol, so the real crystal may never be dilute in its defects. Its r²SCAN energy of formation is about 0.3 eV lower than in the small cell, and so may not have converged.", "r²SCAN": 25.0, "PBEsol": 22.4, "RPBE": 22.3, "LAK": 26.7}, {"member": "Pt", "note": "By our own energies silicon separates from this compound before it reaches its exact composition. Even beside silicon, Ni would occupy more than 2% of the Si sites at 400 °C in r²SCAN and RPBE, though not in PBEsol, so the real crystal may never be dilute in its defects.", "r²SCAN": 4.67, "PBEsol": 4.17, "RPBE": 3.77, "LAK": 4.73}], "agreement": {"margin": 0.1, "all methods": {"on_each_member's_sign": {"agree": 15, "disagree": 0}, "on_each_pair's_order": {"agree": 101, "disagree": 3, "too_close_to_tell": 1}}, "PBEsol against r²SCAN": {"on_each_member's_sign": {"agree": 15, "disagree": 0}, "on_each_pair's_order": {"agree": 102, "disagree": 1, "too_close_to_tell": 2}, "mean_difference": -2.38, "mean_absolute_difference_as_percent_of_the_mean_size": 11.5, "mean_absolute_difference_in_changes_between_members_as_percent_of_their_mean_size": 16.1}, "RPBE against r²SCAN": {"on_each_member's_sign": {"agree": 15, "disagree": 0}, "on_each_pair's_order": {"agree": 103, "disagree": 0, "too_close_to_tell": 2}, "mean_difference": -4.26, "mean_absolute_difference_as_percent_of_the_mean_size": 18.4, "mean_absolute_difference_in_changes_between_members_as_percent_of_their_mean_size": 20.9}, "LAK against r²SCAN": {"on_each_member's_sign": {"agree": 15, "disagree": 0}, "on_each_pair's_order": {"agree": 102, "disagree": 1, "too_close_to_tell": 2}, "mean_difference": 0.891, "mean_absolute_difference_as_percent_of_the_mean_size": 6.1, "mean_absolute_difference_in_changes_between_members_as_percent_of_their_mean_size": 10.1}}}]}